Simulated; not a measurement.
{"formula": "NaLiZn2F6", "space_group": "C2/c", "property": "orbital make-up of the electronic states", "method": {"name": "r²SCAN, with Löwdin's projections of the states", "program": "our DFT code", "known_error": "In our tests on 61 crystals, our DFT code and VASP agreed within 0.05 eV on a centre and 1 point on a share nine times in ten, but another choice of orbitals often changes a share by 10 to 60% of itself, and typically moves a centre by 0.1 eV, or by 0.3 for an early metal's d and 0.7 for a metal's p."}, "notes": ["Our DFT code projects the states on free atoms' orbitals, made orthogonal by Löwdin's method, and our own script averages over energy, so counts and shares are approximate.", "A shell's centre is the mean energy of the middle 80% of its filled states, over all its element's atoms, and its marks are the means around their 10% and 90% points. Its count includes its share of the bonds, so a formally empty shell has one too.", "What a shell has below the lowest energy that is counted, as in the 2s bands of N, O and F, is left out, so its count can be short.", "In our tests against measurement (in arXiv:1505.05245 and arXiv:2007.11150), r²SCAN put the d states of Zn and Cd 1.6 to 3.2 eV too high.", "Energies are from the valence-band top, and states are counted down to −12 eV, or −17 for Zn 3d. A shell may have gaps between its marks, so its centre is a mean and needn't be a level. Weight in a distant band can pull a mark far out, and the centre too.", "The shares of the highest filled and the lowest empty state are means over any states that are degenerate with them. Those within 0.3 eV can differ, since a flatter band nearby can outweigh that state.", "The remaining notes are on the crystal's structure and ground state.", "The gap of a halide in r²SCAN is typically 25 to 35% too narrow, by our tests."], "caution": "Some of these results are doubtful; see the notes after them.", "structure": {"cell": {"a": 9.405, "b": 10.798, "c": 5.834, "beta": 113.08}, "sites": [["Na", "4e", 0, 0.0979, 0.25], ["Li", "4e", 0, 0.8214, 0.25], ["Zn", "8f", 0.1485, 0.4081, 0.1709], ["F", "8f", 0.1007, 0.2443, 0.0635], ["F", "8f", 0.1104, 0.4383, 0.4762], ["F", "8f", 0.1316, 0.0715, 0.6778]], "relaxed_in": "r²SCAN", "starting_structure": "a calculated one from the Alexandria database"}, "values": {"filled_shells": {"Zn 3d": {"electrons_per_atom": 9.9, "centre_eV": -2.84, "lower_mark_eV": -4.3, "upper_mark_eV": -0.7}, "F 2p": {"electrons_per_atom": 5.8, "centre_eV": -2.06, "lower_mark_eV": -4.3, "upper_mark_eV": -0.6}}, "shares_within_0.3_eV_of_the_valence_band_top_percent": {"F 2p": 63, "Zn 3d": 36, "the rest": 1}, "shares_within_0.3_eV_of_the_conduction_band_bottom_percent": {"F 2p": 7, "the rest": 93}, "shares_of_the_highest_filled_state_percent": {"F 2p": 65, "Zn 3d": 35, "the rest": 1}, "shares_of_the_lowest_empty_state_percent": {"F 2p": 5, "the rest": 94}}, "ground_state": {"method": "r²SCAN", "program": "our DFT code", "energy_above_hull_meV_per_atom": 84, "magnetic_order": "none"}, "notes_on_the_results": {"notes": ["The rest of the states lies in shells that aren't named, such as most elements' outer s, or in no orbital, as between the atoms. At the conduction-band bottom it is so large that the named shells are a poor description. Most metals' empty p shells aren't projected on, so their neighbours' counts and shares take in part of that weight."]}, "run_times": {"this_property": ["Our DFT code, r²SCAN single point with density of states (20 atoms, 80 k-points, 704-point k-mesh for the density of states): 53 s on 16 vCPUs (Intel Xeon)."]}}